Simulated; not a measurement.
{"material": "amorphous SiO₂/largely crystalline HfO₂ with an oxide layer of 50% Na and 50% Tc, at 10.9×10¹⁴ cations/cm²", "family": "thinner and thicker dipole layers between amorphous silica and largely crystalline hafnia", "design": {"dopant": "Na", "codopant": "Tc", "share": 50, "cations": 12}, "added_cations_1e14_per_cm2": {"Na": 5.44, "Tc": 5.44}, "method": "Learned potentials made this structure. NEP89 quenched the two films, and PET-MAD relaxed them, and then, with every mass set to 25 u, melted the middle of the stack at 5000 K, held it at 3200 K for 4.5 ps, cooled it to 1400 K in 9 ps and then to 100 K, and relaxed it. r²SCAN at 500 eV (PAW, Γ point, dipole correction) then relaxed it for up to 12 steps, towards 0.12 eV/Å. Atoms tagged 0 stayed where the potentials put them, and those tagged 2 moved as one body. The undoped stacks' and crystalline oxides' values were calculated beforehand in the DFT code, with the same PAW files. A threshold shift is the vacuum step of a blank, which is the same stack with a layer of HfO₂, less this stack's. In trials with Tc alone, at eight cations a cell, no chain of bonds joined the silica to the hafnia in 8 of 11 cells. The shift of such a cell is that of two separate faces with the oxide between them, and not of a bonded gate stack. The blank's layer has as many cations as this one. What HSE06 adds to the blank is taken from a blank with eight. No cell was tested for whether bonds still join the silica to the hafnia.", "check_against_measurements": "At this dose the method failed its check. With La, Al and Y, mean shifts from the blank were 0.37 V off, where predicting no shift gives 0.29, though the three came out in the measured order. From the stack with no layer, which wasn't the check's zero, they were 0.20 V off. The measured values were interpolated or scaled from other doses, and the other elements and quantities are unchecked at this one. No measured shift was compared for Na. No measured shift was compared for Tc.", "limits": "There is no silicon channel, gate metal or fixed charge, and the layer was put at the interface by hand. The potentials have no explicit long-range electrostatics. PET-MAD's energies favour large dipoles more than r²SCAN's do, so it probably exaggerates differences between layers. The slab's free faces can set its gap. The melt's height is fixed by an assumed volume for each oxide, which the added thickness mostly repeats.", "note": "This is one small glass. Its step scatters from glass to glass by 0.6 to 1.2 V, depending on the layer, so only the mean of many is a prediction. A state's shares are as the DFT code divides it among the atoms, and another division would give other shares.", "zero_of_the_shifts": "The blank only adds HfO₂ to HfO₂, which should shift nothing, yet its vacuum step lies 0.41 ± 0.05 V from that of the stack with no layer, for an unknown cause. So the zero of these shifts is unsure by about that much, and those from the blank were mostly more negative than the measured ones.", "r2SCAN": {"vacuum_step_hafnia_less_silica_eV": -1.079, "slab_gap_eV": 0.986, "highest_filled_state_shares": {"O": 0.91, "Si": 0.0, "Hf": 0.05, "Na": 0.04, "Tc": 0.0}, "lowest_empty_state_shares": {"O": 0.45, "Si": 0.0, "Hf": 0.03, "Na": 0.0, "Tc": 0.52}, "threshold_shift_V": -0.577, "largest_force_left_eV_per_angstrom": 0.266, "dopants": {"Na": {"effective_coordination_number": 4.16, "oxygen_bond_angstrom": 2.356, "share_of_its_oxygens_on_Si": 0.13, "share_of_its_oxygens_on_Hf": 0.43}, "Tc": {"effective_coordination_number": 4.01, "oxygen_bond_angstrom": 1.737, "share_of_its_oxygens_on_Si": 0.04, "share_of_its_oxygens_on_Hf": 0.44}}, "Si_O_Si_bridges": 48, "oxygens_on_one_Si": 1, "O_O_bonds": 0}, "structure_from_the_learned_potentials": {"cell_angstrom": [10.5, 10.5, 32.0], "elements": "O O O O O O O O Si O Si O O O Si O Si O O Si O Si O O Si Si Si O O O Si O O O Si O Si O O O Si O O O O O O O O Si Si Si Si O Si O O O O Si O O Si O Si O Si O O O Si Si Hf O O Hf Hf O O O O Hf O O O O O Hf O Hf O O O O Hf O O Hf O Hf O Hf O O O O O O Hf O O O O Hf Hf Hf O Hf O O Hf O O O Hf O Hf O O O Hf Hf O O Hf O Hf O O O Hf O Hf O O Na O Tc O Tc O O O O O O O Tc Na O Na O Na Tc Na O O O O O O O O Tc O O Na O Tc O", "tags": "001010101101101100101000000111100101010101101000101000101111001110101011212122221212212111121121211212122211222212112122112122122122112111121211111111111111111111111111111111111111", "positions_angstrom": [[5.346, 7.885, 5.476], [6.791, 5.822, 5.877], [9.763, 10.4, 12.699], [0.037, 2.566, 6.692], [6.537, 6.607, 11.938], [3.437, 4.273, 8.111], [8.783, 5.364, 12.129], [1.665, 0.792, 5.724], [3.75, 8.98, 11.187], [6.465, 10.01, 10.371], [1.586, 2.216, 6.486], [7.306, 4.968, 9.926], [0.45, 9.112, 10.737], [2.336, 8.826, 7.223], [7.473, 0.49, 9.575], [1.722, 3.442, 9.887], [7.77, 0.373, 6.325], [4.191, 5.452, 5.853], [6.733, 3.803, 12.169], [1.474, 7.513, 7.699], [5.173, 1.761, 12.166], [8.383, 5.905, 6.146], [7.542, 0.557, 7.921], [5.347, 9.317, 7.673], [9.937, 8.491, 5.936], [5.214, 8.133, 8.788], [2.143, 9.734, 5.862], [0.368, 3.841, 12.022], [5.065, 8.621, 12.024], [3.924, 8.546, 9.648], [10.161, 10.464, 11.101], [5.153, 6.782, 7.872], [8.458, 3.424, 8.012], [2.577, 2.348, 12.122], [2.932, 2.97, 8.926], [3.329, 0.03, 11.338], [5.375, 6.476, 6.275], [7.667, 8.944, 12.346], [8.534, 5.994, 7.772], [2.552, 8.027, 11.723], [9.028, 3.075, 6.514], [8.981, 0.08, 10.037], [9.881, 4.892, 9.773], [8.937, 9.77, 6.026], [0.539, 6.488, 11.549], [9.098, 7.178, 5.4], [3.725, 9.862, 5.421], [1.899, 6.135, 6.92], [7.165, 1.961, 10.283], [8.52, 4.809, 8.882], [6.531, 8.395, 11.285], [2.922, 4.879, 6.68], [5.168, 9.394, 6.044], [10.449, 7.977, 7.391], [8.191, 10.236, 13.192], [0.84, 8.941, 5.158], [6.442, 7.729, 9.769], [0.534, 1.324, 10.986], [8.0, 10.023, 14.79], [1.247, 2.74, 11.252], [6.382, 10.398, 5.611], [2.355, 1.893, 7.873], [1.248, 7.712, 10.794], [4.003, 2.215, 9.878], [6.702, 2.2, 11.83], [8.192, 1.866, 5.817], [3.817, 1.573, 11.365], [2.261, 3.598, 5.889], [1.592, 7.244, 9.287], [8.988, 4.465, 5.662], [10.159, 5.157, 11.351], [7.274, 5.235, 11.538], [3.945, 2.477, 26.417], [7.069, 8.516, 19.884], [2.656, 4.23, 26.787], [2.775, 9.49, 22.586], [1.28, 4.229, 25.318], [0.157, 9.479, 25.021], [7.937, 5.972, 24.827], [7.932, 9.474, 24.826], [3.528, 9.15, 18.82], [3.942, 9.477, 26.418], [6.884, 4.253, 23.166], [5.41, 5.978, 25.02], [5.096, 7.727, 26.838], [10.102, 3.63, 20.076], [2.684, 9.477, 24.835], [5.706, 7.655, 21.592], [2.285, 7.553, 20.968], [5.656, 4.349, 21.22], [1.355, 2.485, 21.465], [7.902, 7.726, 26.779], [5.814, 0.875, 19.388], [4.984, 9.509, 21.017], [1.279, 7.73, 25.319], [0.566, 8.543, 18.858], [2.651, 0.727, 26.789], [9.955, 9.27, 23.004], [4.005, 7.83, 22.906], [3.947, 5.977, 26.415], [4.045, 4.376, 22.873], [6.531, 4.228, 25.312], [9.346, 0.625, 19.447], [10.342, 7.73, 26.842], [5.098, 4.228, 26.84], [2.654, 7.73, 26.791], [5.706, 4.282, 19.32], [1.469, 4.402, 23.148], [9.19, 9.477, 26.41], [2.687, 5.981, 24.834], [0.16, 2.479, 25.021], [5.406, 9.479, 25.022], [7.066, 5.998, 21.11], [9.192, 2.478, 26.411], [8.074, 2.364, 22.763], [5.663, 9.579, 18.826], [5.093, 0.728, 26.842], [2.934, 2.673, 22.699], [7.9, 0.73, 26.775], [10.34, 0.728, 26.839], [8.968, 9.184, 19.213], [9.372, 0.912, 22.327], [7.903, 4.23, 26.788], [6.707, 7.48, 23.209], [6.523, 0.729, 25.31], [7.934, 2.486, 24.827], [5.453, 1.008, 21.459], [0.163, 5.98, 25.026], [10.345, 4.226, 26.841], [1.295, 8.072, 23.197], [1.277, 0.729, 25.317], [9.192, 5.976, 26.413], [6.931, 2.563, 21.156], [3.115, 3.56, 16.913], [6.526, 7.729, 25.309], [3.818, 0.784, 22.775], [2.977, 6.054, 22.604], [4.28, 2.633, 21.124], [1.942, 10.056, 20.767], [2.685, 2.475, 24.835], [8.234, 5.936, 22.755], [5.408, 2.479, 25.022], [0.397, 0.799, 20.887], [9.234, 7.554, 23.253], [9.824, 9.188, 21.026], [6.712, 0.909, 15.926], [9.779, 8.223, 15.298], [8.36, 8.483, 16.155], [4.758, 10.26, 16.76], [4.195, 8.668, 16.292], [4.676, 8.342, 14.707], [1.179, 0.286, 23.131], [8.752, 7.624, 17.69], [4.148, 4.597, 14.53], [6.63, 0.908, 23.126], [2.483, 6.698, 18.517], [9.843, 10.06, 17.232], [0.303, 4.457, 21.375], [1.528, 0.939, 13.973], [7.221, 7.456, 15.474], [6.814, 6.12, 18.66], [5.075, 7.641, 17.408], [4.838, 6.513, 13.369], [2.178, 8.128, 19.345], [3.479, 3.379, 19.1], [9.06, 2.331, 17.398], [9.431, 4.031, 22.666], [4.491, 6.121, 21.13], [7.328, 9.67, 17.488], [9.996, 6.008, 21.301], [7.544, 1.216, 12.841], [0.733, 1.497, 16.064], [1.052, 1.536, 18.76], [4.128, 3.24, 15.578], [1.897, 5.055, 20.877], [5.716, 2.9, 16.148], [7.192, 2.61, 18.865], [3.513, 1.858, 14.777], [10.361, 1.227, 17.506], [2.514, 8.515, 16.318]]}, "structure_after_r2SCAN": {"cell_angstrom": [10.5, 10.5, 32.0], "elements": "O O O O O O O O Si O Si O O O Si O Si O O Si O Si O O Si Si Si O O O Si O O O Si O Si O O O Si O O O O O O O O Si Si Si Si O Si O O O O Si O O Si O Si O Si O O O Si Si Hf O O Hf Hf O O O O Hf O O O O O Hf O Hf O O O O Hf O O Hf O Hf O Hf O O O O O O Hf O O O O Hf Hf Hf O Hf O O Hf O O O Hf O Hf O O O Hf Hf O O Hf O Hf O O O Hf O Hf O O Na O Tc O Tc O O O O O O O Tc Na O Na O Na Tc Na O O O O O O O O Tc O O Na O Tc O", "tags": "001010101101101100101000000111100101010101101000101000101111001110101011212122221212212111121121211212122211222212112122112122122122112111121211111111111111111111111111111111111111", "positions_angstrom": [[5.346, 7.885, 5.476], [6.791, 5.822, 5.877], [9.742, 10.464, 12.688], [0.037, 2.566, 6.692], [6.566, 6.697, 11.921], [3.437, 4.273, 8.111], [8.761, 5.351, 12.127], [1.665, 0.792, 5.724], [3.714, 9.006, 11.14], [6.449, 10.066, 10.364], [1.586, 2.216, 6.486], [7.302, 5.022, 9.911], [0.389, 9.111, 10.737], [2.336, 8.826, 7.223], [7.452, 0.542, 9.562], [1.731, 3.447, 9.893], [7.77, 0.373, 6.325], [4.191, 5.452, 5.853], [6.643, 3.884, 12.114], [1.474, 7.513, 7.699], [5.162, 1.774, 12.16], [8.383, 5.905, 6.146], [7.542, 0.557, 7.921], [5.347, 9.317, 7.673], [9.937, 8.491, 5.936], [5.214, 8.133, 8.788], [2.143, 9.734, 5.862], [0.36, 3.841, 12.023], [5.039, 8.658, 11.959], [3.906, 8.536, 9.619], [10.16, 10.5, 11.094], [5.153, 6.782, 7.872], [8.458, 3.424, 8.012], [2.591, 2.372, 12.122], [2.932, 2.97, 8.926], [3.313, 0.054, 11.295], [5.375, 6.476, 6.275], [7.628, 9.047, 12.342], [8.534, 5.994, 7.772], [2.524, 8.06, 11.703], [9.028, 3.075, 6.514], [8.954, 0.159, 10.065], [9.873, 4.878, 9.78], [8.937, 9.77, 6.026], [0.511, 6.494, 11.551], [9.098, 7.178, 5.4], [3.725, 9.862, 5.421], [1.899, 6.135, 6.92], [7.093, 2.026, 10.214], [8.52, 4.809, 8.882], [6.524, 8.473, 11.258], [2.922, 4.879, 6.68], [5.168, 9.394, 6.044], [10.449, 7.977, 7.391], [8.155, 10.377, 13.109], [0.84, 8.941, 5.158], [6.463, 7.79, 9.751], [0.564, 1.328, 10.953], [7.867, 10.273, 14.708], [1.257, 2.746, 11.264], [6.382, 10.398, 5.611], [2.355, 1.893, 7.873], [1.21, 7.723, 10.792], [4.015, 2.229, 9.869], [6.65, 2.292, 11.758], [8.192, 1.866, 5.817], [3.806, 1.592, 11.353], [2.261, 3.598, 5.889], [1.569, 7.254, 9.29], [8.988, 4.465, 5.662], [10.145, 5.149, 11.358], [7.254, 5.3, 11.518], [3.818, 3.265, 26.059], [6.907, 9.292, 19.688], [2.529, 5.018, 26.429], [2.623, 10.242, 22.218], [1.152, 5.017, 24.959], [0.03, 10.268, 24.663], [7.81, 6.761, 24.468], [7.804, 10.262, 24.468], [3.326, 10.064, 18.344], [3.814, 10.265, 26.06], [6.756, 5.036, 22.799], [5.283, 6.766, 24.661], [4.968, 8.516, 26.48], [10.029, 4.522, 19.599], [2.556, 10.266, 24.476], [5.546, 8.421, 21.271], [2.222, 8.43, 20.639], [5.503, 5.119, 20.894], [1.101, 3.286, 21.164], [7.774, 8.514, 26.421], [5.734, 1.584, 19.043], [4.751, 10.263, 20.642], [1.151, 8.518, 24.961], [0.443, 9.446, 18.542], [2.523, 1.516, 26.431], [9.727, 10.096, 22.718], [3.882, 8.608, 22.59], [3.82, 6.765, 26.057], [3.898, 5.18, 22.542], [6.403, 5.017, 24.954], [9.138, 1.352, 19.151], [10.215, 8.518, 26.484], [4.97, 5.016, 26.482], [2.526, 8.518, 26.432], [5.563, 5.192, 18.989], [1.33, 5.214, 22.79], [9.063, 10.265, 26.052], [2.56, 6.769, 24.476], [0.032, 3.268, 24.663], [5.279, 10.268, 24.664], [6.928, 6.792, 20.789], [9.065, 3.267, 26.053], [7.889, 3.152, 22.388], [5.502, 10.298, 18.56], [4.966, 1.517, 26.484], [2.768, 3.495, 22.316], [7.773, 1.518, 26.417], [10.213, 1.517, 26.481], [8.786, 9.921, 18.991], [9.165, 1.673, 21.996], [7.776, 5.019, 26.43], [6.596, 8.274, 22.858], [6.396, 1.518, 24.952], [7.806, 3.275, 24.469], [5.261, 1.799, 21.09], [0.035, 6.769, 24.668], [10.217, 5.015, 26.483], [1.188, 8.812, 22.86], [1.149, 1.517, 24.959], [9.064, 6.765, 26.055], [6.756, 3.345, 20.772], [3.014, 4.27, 16.746], [6.399, 8.517, 24.951], [3.617, 1.574, 22.388], [2.81, 6.855, 22.278], [4.123, 3.446, 20.777], [1.822, 10.851, 20.362], [2.558, 3.264, 24.477], [8.114, 6.73, 22.406], [5.28, 3.268, 24.663], [0.231, 1.559, 20.555], [9.124, 8.326, 22.926], [9.734, 9.955, 20.739], [6.974, 1.542, 15.749], [9.686, 8.554, 15.192], [8.282, 8.866, 16.062], [4.863, 10.854, 16.362], [4.182, 9.306, 15.964], [4.816, 8.742, 14.51], [0.982, 1.002, 22.716], [8.774, 8.214, 17.67], [4.102, 4.811, 14.262], [6.443, 1.707, 22.754], [2.308, 7.605, 18.193], [9.659, 10.748, 16.912], [0.162, 5.264, 20.977], [1.512, 0.716, 14.345], [7.174, 7.707, 15.577], [6.874, 6.896, 18.441], [4.8, 8.264, 17.225], [4.751, 6.739, 13.264], [2.039, 9.056, 19.033], [3.333, 5.624, 18.626], [8.712, 2.944, 17.054], [9.306, 4.768, 22.232], [4.316, 6.898, 20.769], [7.228, 10.144, 17.262], [9.866, 6.816, 20.959], [7.575, 1.368, 12.744], [0.441, 2.23, 15.737], [0.782, 2.276, 18.421], [3.981, 3.635, 15.501], [1.788, 5.851, 20.521], [5.56, 3.288, 16.115], [6.741, 3.44, 18.348], [3.278, 2.199, 14.901], [10.094, 1.935, 17.184], [2.493, 9.418, 15.712]]}, "run_times": ["melt and quench of 2 cells with the learned potential PET-MAD, 64 runs (180 atoms): 3,535 to 6,091 s each on 4 vCPUs (AMD EPYC).", "r²SCAN relaxation, 128 runs (180 atoms): 208 to 1,401 s each on 16 vCPUs (AMD EPYC, Intel Xeon).", "HSE06 single point (180 atoms): 2,008 s on 16 vCPUs (AMD EPYC)."]}